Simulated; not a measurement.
{"reaction": "[TiO(H₂O)₅]²⁺ + C₁₀H₁₆N₂O₈ ⇌ [Ti(C₁₀H₁₄N₂O₈)(H₂O)₂]²⁺ + 4 H₂O", "what": "Exchange of hydroxide, oxide or water for C₁₀H₁₆N₂O₈, to give Ti(IV) with 1 × ethylenediaminetetraacetate, at a net charge of +2", "ligand": {"name": "ethylenediaminetetraacetate", "as_a_neutral_molecule": "C₁₀H₁₆N₂O₈", "SMILES_without_its_movable_protons,_and_with_its_donors_numbered": "[O-:3]C(=[O:7])C[N:1](CC([O-:4])=[O:8])CC[N:2](CC([O-:5])=[O:9])CC([O-:6])=[O:10]"}, "about": "An equilibrium in water at 25 °C and infinite dilution, of the sort that decides what wet etches, cleans and polishes dissolve and keep in solution. A complex here has one central atom, and is given in its lowest form found, with whatever number of bound waters that has. Ions and ligands are crossed to fill series, so many of these species would really precipitate, polymerise or react further, or form too slowly to be seen, and none of that is considered.", "series": ["Exchange of hydroxide, oxide or water for C₁₀H₁₆N₂O₈, to give M(IV) with 1 × ethylenediaminetetraacetate, at a net charge of +2", "Exchange of hydroxide, oxide or water for L, with a charge of 0, to give Ti(IV) with 1 × L, at a net charge of +2", "Exchange of hydroxide, oxide or water for C₁₀H₁₆N₂O₈, to give Ti(IV) with n × ethylenediaminetetraacetate, at a net charge of +2", "Exchange of hydroxide, oxide or water for C₁₀H₁₆N₂O₈, to give Ti(IV) with 1 × ethylenediaminetetraacetate, at a net charge of q"], "method": {"solvent": "There are two models of the water, both inside a continuum. The fuller one gives each solute 12 explicit outer waters, beyond any that are bound to its centre. The other has no outer waters. The continuum has no hydrogen bonds, and hydrates small or highly charged ions too weakly, so without outer waters a reaction that neutralises charge is often too favourable by many powers of ten.", "structures": "The learned potential OrbMol-v2, with a cheap continuum and corrections from DFT, searched the number of bound waters, the donors, the protons' places, the shape and the conformation. The lowest forms were then relaxed in B3LYP-D4 by PySCF, in C-PCM water with SMD's radii, with def2-SVP on H to F, def2-TZVP on heavier atoms (less the main groups' f functions), and diffuse functions on N, chalcogens and halogens. They were ranked by their free energy in ωB97M-V, the main method, less 8 kJ/mol for each bound water, which is our estimate of its gain from outer waters. The lowest was given outer waters, as were any close second and any likely form with one or two more bound waters, which may last only among outer ones. The lowest of those was then taken, by that method and the potential's vibrations, or by DFT's own where those were in doubt. It's used in every method. The model with no outer waters uses the form from which that cluster was begun, which needn't be its own lowest. Except under its clusters, a species is described below as it is with no outer waters.", "outer_waters": "The learned potential searched about 250 arrangements of the outer waters on that form, and B3LYP-D4 relaxed the whole of the likeliest cluster in which the solute keeps its protons and ligands. Its vibrations are from one-sided differences of DFT's forces, less the potential's estimate of their anharmonic error. A solute X has the chemical potential of X(H₂O)₁₂, less that of (H₂O)₁₂ at a twelfth of the liquid's concentration. One minimum so stands for the liquid's many arrangements. Bound waters may come off as it relaxes, which leaves more than 12 outer ones, and those further ones are subtracted at water's own chemical potential. The solute's conformation isn't searched again among the waters, so it may keep an inner hydrogen bond that they would really open. A free ligand, or an ion with only water's ligands, usually has the mean of two or three independent searches. Any CCSD(T) value with outer waters is ωB97M-V's, plus what CCSD(T) changes in the reaction without them, in which each proton is for this counted as H₃O⁺ less H₂O. There is none if a species has another form among the waters.", "free_energies": "All methods share the terms for nuclear motion: a rigid rotor with B3LYP-D4's unscaled harmonic vibrations, from differences of its forces, with Grimme's free-rotor entropy for modes under about 100 cm⁻¹. Small imaginary wavenumbers, which waters' nearly free turns often give, count as real. The terms include the spin's multiplicity and the symmetry number, which for a complex and its clusters is that of its donors on the nearest ideal polyhedron, halved if it's chiral and its ligand isn't. A linear complex has the whole molecule's, if that is larger. Other forms, conformers and orbital degeneracy aren't counted. Solutes are at 1 mol/L, and water is the pure liquid.", "stand_ins": "So it searched again, with a closed-shell element standing in for the centre, for the outer waters of [TiO(H₂O)₅]²⁺, and for the outer waters of [Ti(C₁₀H₁₄N₂O₈)(H₂O)₂]²⁺. DFT relaxed both results with the real element, and the second was taken if it was clearly lower or a new form.", "open_forms": "Where one of the free ligand's lowest forms was closed by a hydrogen bond from an acidic OH, its open conformers were searched too, and the lowest was also given outer waters, unless it lay far higher.", "energies": "Final energies are single points by PySCF, in the def2-TZVPD basis with density fitting, in SMD's continuum of water at 25 °C, with SMD18's radii for Br and I and at least 2 Å for each metal. Elements past Kr have def2's scalar-relativistic core potentials, and there is no other relativity, no spin–orbit coupling and no counterpoise correction. The second continuum is C-PCM, with 1.2 times the van der Waals radii (1.32 Å for H, and at least 2.4 Å for metals) and no surface tensions. The values in a vacuum are on the same structures. There most ions with two or more negative charges don't bind their last electrons, which only the basis holds in.", "water": "With outer waters, a water molecule's chemical potential is the step from (H₂O)₁₂ to (H₂O)₁₃, by the means of about 16 searches of each. Without them, it's that of one molecule in the continuum, at 55.34 mol/L.", "properties": "Charges, spins and Wiberg's bond orders are of ωB97M-V's orbitals in SMD, in intrinsic atomic orbitals that are built on the free atoms' Hartree–Fock orbitals. The frontier levels are that calculation's too, where the lowest empty one is often a diffuse state, and the dipole is about the centre of mass.", "tests": "Of 464 species that were searched again with twice the starts, 13 came out over 14 kJ/mol lower with outer waters, which is 2.5 powers of ten in a constant, and 13 as much higher. The largest fall was 25 kJ/mol. Of 925 searches of outer waters on ions that had several, 1 ended over 25 kJ/mol above their middle one, or the lower of two. Such a stray is left out, but wouldn't be noticed in a complex with a ligand, which nearly always has only one. In 189 reactions with no outer waters, ωB97M-V/def2-QZVPPD was 2.9 kJ/mol from the main method on average (4.2% of their free energies' mean size). In 189 reactions with no outer waters, ωB97M-V by Psi4 was 0.9 kJ/mol from the main method on average (1.3% of their free energies' mean size).", "runs": "The runs below include those on rival forms, whose warnings needn't apply to the forms that are used."}, "doubts": ["Some of these results are doubtful; see the notes after them."], "results": [{"model": "with 12 outer waters", "equation": "[TiO(H₂O)₅]²⁺ + C₁₀H₁₆N₂O₈ ⇌ [Ti(C₁₀H₁₄N₂O₈)(H₂O)₂]²⁺ + 4 H₂O", "known_error": "We found too few measured constants of this sort to check it. As a rough guide, this is the check of our binding constants. Against 553 binding constants that were measured, or follow from measured constants, ωB97M-V's values with 12 outer waters were 2.5 powers of ten off on average (50% of their mean size), with a mean error of +1.8.", "scatter": "Independent searches of one solute's outer waters scatter by about 6 kJ/mol, which here is a standard deviation of about 1.4 in the value.", "log₁₀ K of exchange": {"ωB97M-V": 4.2, "PBE0-D3(BJ)": 6.1, "r²SCAN-D4": 7.0}, "agreement": "The 3 methods agree in sign, and span 2.8, or 67% of ωB97M-V's value. They share the structures and the model of the water, whose errors aren't in that spread."}, {"model": "with no outer waters", "equation": "[TiO(H₂O)₅]²⁺ + C₁₀H₁₆N₂O₈ ⇌ [Ti(C₁₀H₁₄N₂O₈)(H₂O)₂]²⁺ + 4 H₂O", "known_error": "We found too few measured constants of this sort to check it. As a rough guide, this is the check of our binding constants. Against 553 binding constants that were measured, or follow from measured constants, ωB97M-V's values with no outer waters were 9.3 powers of ten off on average (185% of their mean size), with a mean error of +9.3.", "log₁₀ K of exchange": {"ωB97M-V": 8.1, "PBE0-D3(BJ)": 9.7, "r²SCAN-D4": 10.0, "LC-ωPBE-D3(BJ)": 8.0}, "agreement": "The 4 methods agree in sign, and span 2.0, or 25% of ωB97M-V's value. They share the structures and the model of the water, whose errors aren't in that spread.", "in_another_continuum": {"ωB97M-V in C-PCM": 13.9}}], "free_energy's_parts_kJ_per_mol": {"ωB97M-V energy in a vacuum": -240.9, "ωB97M-V SMD solvation": 250.9, "B3LYP-D4 nuclear motion, with spin and symmetry": -56.2, "total with no outer waters": -46.3, "ωB97M-V change to the model with outer waters": 22.6, "total with 12 outer waters": -23.7}, "species": [{"species": "[TiO(H₂O)₅]²⁺", "spin": "singlet", "coordination_number": 6, "shape": "octahedral", "opposite_each_other": ["H₂O and H₂O", "H₂O and H₂O", "H₂O and O"], "bonds_to_the_centre": [{"donor": "O", "B3LYP-D4_lengths_Å": [1.616], "ωB97M-V_bond_orders": [2.12]}, {"donor": "H₂O", "B3LYP-D4_lengths_Å": [2.069, 2.074, 2.078, 2.078, 2.309], "ωB97M-V_bond_orders": [0.4, 0.4, 0.39, 0.39, 0.18]}], "ωB97M-V_charges_e": {"Ti": 1.46, "H₂O, on average": 0.22, "O": -0.54}, "most_positive_proton": {"on": "O", "ωB97M-V_charge_e": 0.457, "B3LYP-D4_bond_length_Å": 0.972}, "ωB97M-V_levels_eV": {"highest filled": -12.238, "lowest empty": -0.121}, "ωB97M-V_dipole_D": 10.23, "ωB97M-V_SMD_solvation_energy_kJ_per_mol": -983.9, "B3LYP-D4_zero_point_energy_kJ_per_mol": 331.2, "symmetry_number": 4, "searched": {"relaxations by the learned potential": 264, "constitutions ranked by DFT": 16, "forms that DFT began to relax": 6}, "other_forms": [{"form": "[Ti(OH)₂(H₂O)₄]²⁺", "spin": "singlet", "shape": "octahedral", "donors": {"H₂O": 4, "OH": 2}, "free_energy_above_it_with_no_outer_waters_kJ_per_mol": {"ωB97M-V": 10.5, "PBE0-D3(BJ)": 5.5, "r²SCAN-D4": -2.2, "LC-ωPBE-D3(BJ)": 15.5}}, {"form": "[TiO(H₂O)₆]²⁺", "spin": "singlet", "shape": "pentagonal bipyramidal", "donors": {"O": 1, "H₂O": 6}, "free_energy_above_it_with_no_outer_waters_kJ_per_mol": {"ωB97M-V": 32.3, "PBE0-D3(BJ)": 35.7, "r²SCAN-D4": 27.1, "LC-ωPBE-D3(BJ)": 39.4}}], "forms_compared_with_outer_waters": {"about": "Each is from its own search, and as DFT left it. Their free energies are by ωB97M-V and the learned potential's vibrations, and are unsure by about 10 kJ/mol. ", "forms": [{"form": "[TiO(H₂O)₅]²⁺", "spin": "singlet", "shape": "octahedral", "donors": {"H₂O": 5, "O": 1}, "free_energy_kJ_per_mol": 0}, {"form": "[Ti(OH)₂(H₂O)₄]²⁺", "spin": "singlet", "shape": "octahedral", "donors": {"H₂O": 4, "OH": 2}, "free_energy_kJ_per_mol": 2}, {"form": "[TiO(H₂O)₆]²⁺", "spin": "singlet", "shape": "pentagonal bipyramidal", "donors": {"H₂O": 6, "O": 1}, "free_energy_kJ_per_mol": 41}]}, "its_clusters_with_outer_waters": [{"hydrogen_bonds_given_to_the_outer_waters": 9, "hydrogen_bonds_taken_from_them": 2, "ωB97M-V_charge_on_them_e": 0.73, "B3LYP-D4_bonds_to_the_centre_Å": {"O": [1.625], "H₂O": [2.032, 2.038, 2.077, 2.08, 2.508]}, "ωB97M-V_chemical_potential_less_that_with_no_outer_waters_kJ_per_mol": -43.9}, {"hydrogen_bonds_given_to_the_outer_waters": 10, "hydrogen_bonds_taken_from_them": 2, "ωB97M-V_charge_on_them_e": 0.79, "B3LYP-D4_bonds_to_the_centre_Å": {"O": [1.629], "H₂O": [2.034, 2.04, 2.065, 2.065, 2.54]}, "ωB97M-V_chemical_potential_less_that_with_no_outer_waters_kJ_per_mol": -38.7}]}, {"species": "C₁₀H₁₆N₂O₈", "spin": "singlet", "the_ligands'_movable_protons_are_on": {"carboxyl O": 2, "amine N": 2}, "most_positive_proton": {"on": "O", "ωB97M-V_charge_e": 0.439, "B3LYP-D4_bond_length_Å": 0.977}, "ωB97M-V_most_negative_donor's_charge_e": -0.73, "ωB97M-V_levels_eV": {"highest filled": -10.02, "lowest empty": 0.811}, "ωB97M-V_dipole_D": 15.64, "ωB97M-V_SMD_solvation_energy_kJ_per_mol": -289.6, "B3LYP-D4_zero_point_energy_kJ_per_mol": 751.2, "symmetry_number": 1, "searched": {"relaxations by the learned potential": 1056, "constitutions ranked by DFT": 9, "forms that DFT began to relax": 18}, "other_forms": [{"form": "C₁₀H₁₆N₂O₈", "spin": "singlet", "the_ligands'_movable_protons_are_on": {"carboxyl O": 2, "amine N": 2}, "conformation": "closed by a hydrogen bond from an acidic OH to another of its oxygens", "free_energy_above_it_with_no_outer_waters_kJ_per_mol": {"ωB97M-V": 3.5, "PBE0-D3(BJ)": -7.3, "r²SCAN-D4": -4.8, "LC-ωPBE-D3(BJ)": -1.3}}], "forms_compared_with_outer_waters": {"about": "Each is from its own search, and as DFT left it. Their free energies are by ωB97M-V and the learned potential's vibrations, and are unsure by about 10 kJ/mol. ", "forms": [{"form": "C₁₀H₁₆N₂O₈", "spin": "singlet", "the_ligands'_movable_protons_are_on": {"carboxyl O": 2, "amine N": 2}, "free_energy_kJ_per_mol": 0}, {"form": "C₁₀H₁₆N₂O₈", "spin": "singlet", "the_ligands'_movable_protons_are_on": {"carboxyl O": 2, "amine N": 2}, "conformation": "closed by a hydrogen bond from an acidic OH to another of its oxygens", "free_energy_kJ_per_mol": 19}]}, "its_clusters_with_outer_waters": [{"hydrogen_bonds_given_to_the_outer_waters": 2, "hydrogen_bonds_taken_from_them": 9, "ωB97M-V_charge_on_them_e": -0.26, "ωB97M-V_chemical_potential_less_that_with_no_outer_waters_kJ_per_mol": -24.2}, {"hydrogen_bonds_given_to_the_outer_waters": 2, "hydrogen_bonds_taken_from_them": 7, "ωB97M-V_charge_on_them_e": -0.16, "ωB97M-V_chemical_potential_less_that_with_no_outer_waters_kJ_per_mol": -21.1}, {"hydrogen_bonds_given_to_the_outer_waters": 2, "hydrogen_bonds_taken_from_them": 6, "ωB97M-V_charge_on_them_e": -0.12, "ωB97M-V_chemical_potential_less_that_with_no_outer_waters_kJ_per_mol": -29.5}]}, {"species": "[Ti(C₁₀H₁₄N₂O₈)(H₂O)₂]²⁺", "spin": "singlet", "coordination_number": 8, "shape": "dodecahedral", "bonds_to_the_centre": [{"donor": "carboxyl O of C₁₀H₁₄N₂O₈", "B3LYP-D4_lengths_Å": [1.906, 1.922, 2.072, 2.117], "ωB97M-V_bond_orders": [0.74, 0.72, 0.42, 0.38]}, {"donor": "amine N of C₁₀H₁₄N₂O₈", "B3LYP-D4_lengths_Å": [2.364, 2.399], "ωB97M-V_bond_orders": [0.4, 0.37]}, {"donor": "H₂O", "B3LYP-D4_lengths_Å": [2.192, 2.247], "ωB97M-V_bond_orders": [0.34, 0.29]}], "ωB97M-V_charges_e": {"Ti": 1.49, "C₁₀H₁₄N₂O₈": 0.11, "H₂O, on average": 0.2}, "the_ligands'_movable_protons_are_on": {"carboxyl O": 2}, "most_positive_proton": {"on": "O", "ωB97M-V_charge_e": 0.457, "B3LYP-D4_bond_length_Å": 0.98}, "ωB97M-V_levels_eV": {"highest filled": -10.872, "lowest empty": -1.374}, "ωB97M-V_dipole_D": 21.91, "ωB97M-V_SMD_solvation_energy_kJ_per_mol": -899.3, "B3LYP-D4_zero_point_energy_kJ_per_mol": 831.3, "symmetry_number": 1.0, "searched": {"relaxations by the learned potential": 396, "constitutions ranked by DFT": 32, "forms that DFT began to relax": 9}, "other_forms": [{"form": "[Ti(C₁₀H₁₄N₂O₈)(H₂O)]²⁺", "spin": "singlet", "shape": "pentagonal bipyramidal", "donors": {"carboxyl O of C₁₀H₁₄N₂O₈": 4, "amine N of C₁₀H₁₄N₂O₈": 2, "H₂O": 1}, "the_ligands'_movable_protons_are_on": {"carboxyl O": 2}, "free_energy_above_it_with_no_outer_waters_kJ_per_mol": {"ωB97M-V": -7.9, "PBE0-D3(BJ)": -13.5, "r²SCAN-D4": -4.9, "LC-ωPBE-D3(BJ)": -14.5}}, {"form": "[TiO(C₁₀H₁₆N₂O₈)]²⁺", "spin": "singlet", "shape": "capped trigonal prismatic", "donors": {"carboxyl O of C₁₀H₁₆N₂O₈": 4, "amine N of C₁₀H₁₆N₂O₈": 2, "O": 1}, "the_ligands'_movable_protons_are_on": {"carboxyl O": 4}, "free_energy_above_it_with_no_outer_waters_kJ_per_mol": {"ωB97M-V": 2.9, "PBE0-D3(BJ)": 10.0, "r²SCAN-D4": 27.9, "LC-ωPBE-D3(BJ)": -8.7}}], "B3LYP-D4_harmonic_wavenumbers_cm⁻¹": "50 55 70 79 87 95 121 127 143 164 172 185 200 208 212 232 240 246 258 272 286 295 313 327 336 355 358 393 397 404 425 460 469 482 507 512 524 530 535 538 568 595 611 647 658 661 670 697 709 711 724 737 849 881 936 944 949 953 973 978 980 1000 1018 1034 1082 1110 1122 1130 1187 1205 1215 1232 1259 1263 1274 1279 1284 1316 1326 1336 1345 1356 1362 1382 1404 1411 1423 1435 1443 1483 1491 1523 1532 1552 1566 1657 1670 1731 1745 3073 3076 3078 3080 3082 3084 3130 3132 3140 3142 3145 3159 3650 3651 3726 3733 3812 3813", "B3LYP-D4_atoms_Å": "Ti 0.000 0.000 0.000; O -1.452 -0.723 1.361; C -2.572 -1.124 1.012; O -3.522 -1.382 1.854; C -2.882 -1.303 -0.439; N -1.602 -1.349 -1.169; C -1.034 -2.720 -1.132; C 0.476 -2.668 -1.107; O 0.941 -1.524 -0.652; O 1.192 -3.598 -1.425; C -1.765 -0.881 -2.575; C -0.429 -0.468 -3.146; N 0.192 0.575 -2.285; C -0.477 1.884 -2.470; C -1.550 2.037 -1.446; O -1.541 1.315 -0.435; O -2.439 2.953 -1.645; C 1.642 0.705 -2.529; C 2.291 1.260 -1.277; O 1.534 1.140 -0.205; O 3.409 1.740 -1.251; H -3.501 -2.197 -0.609; H -3.471 -0.427 -0.750; H -1.393 -3.325 -1.976; H -1.335 -3.226 -0.203; H -2.480 -0.050 -2.587; H -2.202 -1.684 -3.188; H -0.561 -0.081 -4.168; H 0.262 -1.316 -3.213; H 0.228 2.712 -2.299; H -0.879 2.005 -3.487; H 1.860 1.337 -3.402; H 2.072 -0.291 -2.708; O -0.106 1.460 1.705; O 1.175 -0.750 1.692; H 0.353 2.290 1.493; H 1.162 -1.715 1.806; H 0.917 -0.359 2.543; H -3.073 3.018 -0.900; H -3.254 -1.185 2.776; H -1.004 1.711 1.978", "forms_compared_with_outer_waters": {"about": "Each is from its own search, and as DFT left it. Their free energies are by ωB97M-V and the learned potential's vibrations, and are unsure by about 10 kJ/mol. ", "forms": [{"form": "[Ti(C₁₀H₁₄N₂O₈)(H₂O)₂]²⁺", "spin": "singlet", "shape": "square antiprismatic", "donors": {"carboxyl O of C₁₀H₁₄N₂O₈": 4, "amine N of C₁₀H₁₄N₂O₈": 2, "H₂O": 2}, "the_ligands'_movable_protons_are_on": {"carboxyl O": 2}, "free_energy_kJ_per_mol": 0}, {"form": "[Ti(C₁₀H₁₄N₂O₈)(H₂O)]²⁺", "spin": "singlet", "shape": "capped trigonal prismatic", "donors": {"carboxyl O of C₁₀H₁₄N₂O₈": 4, "amine N of C₁₀H₁₄N₂O₈": 2, "H₂O": 1}, "the_ligands'_movable_protons_are_on": {"carboxyl O": 2}, "free_energy_kJ_per_mol": 16}]}, "its_clusters_with_outer_waters": [{"hydrogen_bonds_given_to_the_outer_waters": 6, "hydrogen_bonds_taken_from_them": 2, "ωB97M-V_charge_on_them_e": 0.62, "B3LYP-D4_bonds_to_the_centre_Å": {"carboxyl O of C₁₀H₁₄N₂O₈": [1.947, 1.972, 2.054, 2.086], "amine N of C₁₀H₁₄N₂O₈": [2.372, 2.422], "H₂O": [2.099, 2.15]}, "ωB97M-V_chemical_potential_less_that_with_no_outer_waters_kJ_per_mol": -79.8}], "the_first_cluster's_B3LYP-D4_atoms_Å": "Ti 0.000 0.000 0.000; O -1.300 -0.386 1.586; C -2.432 -0.902 1.474; O -3.322 -0.802 2.388; C -2.767 -1.625 0.207; N -1.527 -1.790 -0.574; C -0.819 -3.024 -0.169; C 0.678 -2.853 -0.295; O 1.068 -1.607 -0.262; O 1.452 -3.797 -0.375; C -1.809 -1.772 -2.034; C -0.567 -1.427 -2.821; N 0.009 -0.131 -2.369; C -0.791 1.020 -2.856; C -1.818 1.393 -1.833; O -1.712 0.904 -0.686; O -2.738 2.222 -2.140; C 1.415 0.005 -2.798; C 2.136 0.908 -1.823; O 1.559 1.006 -0.668; O 3.190 1.482 -2.097; H -3.266 -2.584 0.419; H -3.482 -0.996 -0.341; H -1.163 -3.894 -0.748; H -1.012 -3.229 0.894; H -2.609 -1.047 -2.223; H -2.189 -2.754 -2.356; H -0.811 -1.373 -3.894; H 0.203 -2.198 -2.707; H -0.148 1.905 -2.983; H -1.261 0.815 -3.830; H 1.500 0.379 -3.829; H 1.906 -0.977 -2.750; O -0.137 1.892 0.897; O 1.232 -0.152 1.756; H 0.620 2.344 1.365; H 1.320 -1.095 2.088; H 0.855 0.338 2.533; H -3.300 2.533 -1.271; H -3.004 -0.116 3.148; H -0.993 2.183 1.316; O 3.297 2.020 4.041; H 2.825 1.428 4.647; H 3.625 1.430 3.317; O -2.545 0.912 4.013; H -1.562 0.853 4.140; H -2.974 0.969 4.906; O 0.178 0.859 4.070; H 0.533 1.721 4.335; H 0.626 0.197 4.649; O 3.860 2.940 0.198; H 4.618 3.525 0.050; H 3.672 2.511 -0.671; O -3.967 3.029 -0.139; H -3.399 2.971 0.677; H -4.762 2.505 0.052; O -3.834 1.087 6.383; H -3.651 0.364 7.003; H -3.638 1.895 6.884; O 1.497 -1.179 5.370; H 1.090 -1.586 6.151; H 2.396 -0.941 5.650; O -2.338 2.875 2.027; H -2.533 2.285 2.789; H -1.811 3.632 2.384; O 3.955 0.603 1.779; H 3.029 0.308 1.650; H 4.030 1.403 1.213; O 1.790 3.290 2.066; H 2.491 3.313 1.377; H 2.224 2.868 2.845; O -0.500 4.725 2.873; H 0.342 4.337 2.545; H -0.532 5.617 2.496; O 1.389 -2.516 2.920; H 1.481 -2.176 3.839; H 2.201 -3.017 2.748"}], "notes_on_the_results": {"doubts": ["[Ti(C₁₀H₁₄N₂O₈)(H₂O)₂]²⁺: Other clusters with outer waters were dropped as DFT relaxed them (in 3 attempts, a hydroxide or hydronium ion split off), so any that lasted may be untypical."]}, "run_times": ["a search by a learned potential (OrbMol-v2, with a cheap continuum), with single points by B3LYP-D4 in C-PCM water in PySCF, 2 runs (3 to 20 atoms): 18 to 161 s each on 8 vCPUs (AMD EPYC, Intel Xeon).", "relaxation of the likeliest forms by B3LYP-D4 in C-PCM water, in PySCF, 2 runs (17 to 20 atoms): 244 to 337 s each on 8 vCPUs (AMD EPYC).", "a search by a learned potential (OrbMol-v2, with a cheap continuum), with single points and forces by B3LYP-D4 in C-PCM water in PySCF (20 atoms): 174 s on 8 vCPUs (Intel Xeon).", "relaxation of the likeliest forms by B3LYP-D4 in C-PCM water, in PySCF (3 atoms): 17 s on 4 vCPUs (AMD EPYC).", "vibrations by B3LYP-D4 in C-PCM water, in PySCF (3 atoms): 5 s on 4 vCPUs (AMD EPYC).", "def2-TZVPD single points in PySCF, in four functionals in SMD water, and in ωB97M-V also in C-PCM and a vacuum, 6 runs (3 to 20 atoms): 11 to 858 s each on 4 vCPUs (AMD EPYC).", "vibrations by B3LYP-D4 in C-PCM water, in PySCF, 4 runs (17 to 20 atoms): 204 to 401 s each on 16 vCPUs (AMD EPYC).", "a search for forms with more bound waters by a learned potential (OrbMol-v2, with a cheap continuum), with single points by B3LYP-D4 in C-PCM water in PySCF (20 atoms): 55 s on 8 vCPUs (AMD EPYC).", "a search of outer waters by a learned potential (OrbMol-v2, with a cheap continuum), 14 runs (53 to 77 atoms): 679 to 3,526 s each on 32 vCPUs (AMD EPYC, Intel Xeon).", "relaxation with outer waters by B3LYP-D4 in C-PCM water, in PySCF, 12 runs (53 to 56 atoms): 634 to 1,693 s each on 16 vCPUs (AMD EPYC, Intel Xeon).", "a search of outer waters by a learned potential (OrbMol-v2, with a cheap continuum), with a closed-shell stand-in for the centre, 8 runs (53 to 77 atoms): 1,383 to 2,845 s each on 32 vCPUs (AMD EPYC).", "def2-TZVPD single points in PySCF, in three functionals in SMD water, 6 runs (53 to 56 atoms): 1,061 to 1,744 s each on 16 vCPUs (AMD EPYC, Intel Xeon).", "vibrations with outer waters by B3LYP-D4 in C-PCM water, in PySCF, 26 runs (53 to 77 atoms): 1,602 to 6,121 s each on 32 vCPUs (AMD EPYC, Intel Xeon).", "a search by a learned potential (OrbMol-v2, with a cheap continuum), with single points by B3LYP-D4 in C-PCM water in PySCF, 2 runs (36 atoms): 658 to 1,252 s each on 16 vCPUs (AMD EPYC, Intel Xeon).", "relaxation of the likeliest forms by B3LYP-D4 in C-PCM water, in PySCF, 4 runs (36 to 44 atoms): 782 to 2,125 s each on 16 vCPUs (AMD EPYC, Intel Xeon).", "def2-TZVPD single points in PySCF, in four functionals in SMD water, and in ωB97M-V also in C-PCM and a vacuum, 12 runs (36 to 41 atoms): 696 to 2,174 s each on 16 vCPUs (AMD EPYC, Intel Xeon).", "a search by a learned potential (OrbMol-v2, with a cheap continuum), with single points and forces by B3LYP-D4 in C-PCM water in PySCF (36 atoms): 1,677 s on 16 vCPUs (AMD EPYC).", "vibrations by B3LYP-D4 in C-PCM water, in PySCF, 8 runs (36 to 41 atoms): 1,043 to 2,189 s each on 32 vCPUs (AMD EPYC).", "relaxation with outer waters by B3LYP-D4 in C-PCM water, in PySCF, 10 runs (72 to 77 atoms): 1,025 to 3,752 s each on 32 vCPUs (AMD EPYC, Intel Xeon).", "def2-TZVPD single points in PySCF, in three functionals in SMD water, 8 runs (72 to 77 atoms): 1,283 to 3,700 s each on 60 vCPUs (AMD EPYC, Intel Xeon).", "a search by a learned potential, with no result as it ran out of memory: 856 s on 16 vCPUs (AMD EPYC).", "a search by a learned potential (OrbMol-v2, with a cheap continuum), with single points and forces by B3LYP-D4 in C-PCM water in PySCF (47 atoms): 2,272 s on 32 vCPUs (AMD EPYC)."]}